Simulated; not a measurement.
{"material": "NiAl(110) on Mo₂B(101) (CuAl₂ structure)", "family": "metal films on borides", "design": {"metal": "NiAl(110)", "substrate": "Mo2B(101)"}, "interface": "NiAl(110) on Mo₂B(101) (CuAl₂ structure)", "metal_structure": "caesium chloride", "model": "A clean film on a clean face, at 0 K. It is strained to a common cell with at least six of its atoms to a layer, and never to a smaller one or a multiple of that, even where the two lattices match, so it usually meets the face at many different sites. The work of adhesion is the work to part them, or twice the metal's surface energy if that is less. The contact angle follows from it by the Young–Dupré equation.", "method": "r²SCAN+rVV10 with PAW at 450 eV, in the DFT code. The learned potential PET-MAD searched for the face's reconstruction and the film's placing, and DFT relaxed the lowest that it found, with the ceramic's lower half held and the film's outer layers rigid. There is no dipole correction. Each material's crystal and surface energy, and an insulator's band edges, were calculated once beforehand, and aren't among this design's timed runs.", "check_against_measurements": {"summary": "The work of adhesion was compared with published wetting, mostly read at second hand (Samsonov 1973, Passerone 2006 and 2007, and others). Nearly all is of liquid drops, whose works were divided by 0.78, the median ratio of the liquids' measured tensions to the calculated surface energies. On 18 pairs, changes were 1.21 J/m² off, against 1.36 for predicting none. All 18 were calculated to wet fully, though 13 were measured at over 90°, perhaps on oxidised faces. Each value is then twice the metal's surface energy, whatever the substrate. With one disputed pair, Cu on TiB₂, the method is no better than predicting no change. The height is unchecked. Those pairs are all on TiB₂, ZrB₂ and HfB₂, so the other borides are unchecked, as are films of Sb, Bi and compounds.", "properties": {"work of adhesion": {"bar": "missed, with an error in a change of 1.21 J/m² where at most 0.45 was allowed, and 55% of signs right where 80% were needed", "least_change_taken_as_resolved": "1.3 J/m²"}}}, "warnings": ["The film is perfectly ordered, and none of its elements is let gather at a face. Its contact angle is only formal."], "caution": "Some of these results are doubtful; see the notes after them.", "work_of_adhesion_J_per_m2": 3.79, "work_to_part_J_per_m2": 3.79, "work_to_part_before_sides_relax_J_per_m2": 5.23, "work_to_part_by_PET_MAD_J_per_m2": 3.07, "given_back_as_sides_relax_J_per_m2": {"film": 1.32, "ceramic": 0.12}, "contact_angle_degrees": 26, "metal_surface_energy_J_per_m2": 2.0, "ceramic_surface_energy_mean_of_both_faces_J_per_m2": 3.54, "first_layer_above_highest_ceramic_atom_angstrom": 1.59, "first_layer_to_nearest_ceramic_atom": {"Al–Mo": {"least_angstrom": 2.49, "mean_angstrom": 2.62, "film_atoms": 10, "film_atoms_near_the_least": 10, "near_means_within_angstrom": 0.35}, "Al–B": {"least_angstrom": 2.3, "mean_angstrom": 2.63, "film_atoms": 10, "film_atoms_near_the_least": 7, "near_means_within_angstrom": 0.35}, "Ni–Mo": {"least_angstrom": 2.42, "mean_angstrom": 2.54, "film_atoms": 10, "film_atoms_near_the_least": 9, "near_means_within_angstrom": 0.35}, "Ni–B": {"least_angstrom": 2.09, "mean_angstrom": 2.64, "film_atoms": 10, "film_atoms_near_the_least": 5, "near_means_within_angstrom": 0.35}}, "in_the_top_angstrom_of_a_cell_of_the_bare_face": "2 Mo and 1 B", "area_angstrom2": 120.8, "film_principal_strains": [0.0692, -0.0211], "angle_as_laid_between_film_shortest_in_plane_bond_and_face_shortest_repeat_degrees": 14.5, "k_mesh": [3, 2, 1], "crystals": ["Mo₂B is indexed in I4/mcm, with a = 5.530 Å, c = 4.740 Å, as DFT relaxed it. It started from the Crystallography Open Database's entry 1511240, which PET-MAD relaxed first.", "NiAl is indexed in Pm-3m, with a = 2.857 Å, as DFT relaxed it. It started from the Crystallography Open Database's entry 9008802, which PET-MAD relaxed first."], "structure_relaxed_by_PET_MAD": {"cell_angstrom": [[2.116, 8.809, 0.0], [-13.717, 0.0, 0.0], [0.0, 0.0, 28.343]], "elements": ["Mo", "Mo", "Mo", "Mo", "Mo", "Mo", "B", "B", "B", "B", "B", "B", "Mo", "Mo", "Mo", "Mo", "Mo", "Mo", "Mo", "Mo", "Mo", "Mo", "Mo", "Mo", "B", "B", "B", "B", "B", "B", "Mo", "Mo", "Mo", "Mo", "Mo", "Mo", "Mo", "Mo", "Mo", "Mo", "Mo", "Mo", "B", "B", "B", "B", "B", "B", "Mo", "Mo", "Mo", "Mo", "Mo", "Mo", "Mo", "Mo", "Mo", "Mo", "Mo", "Mo", "B", "B", "B", "B", "B", "B", "Mo", "Mo", "Mo", "Mo", "Mo", "Mo", "Mo", "Mo", "Mo", "Mo", "Mo", "Mo", "B", "B", "B", "B", "B", "B", "Mo", "Mo", "Mo", "Mo", "Mo", "Mo", "Mo", "Mo", "Mo", "Mo", "Mo", "Mo", "B", "B", "B", "B", "B", "B", "Mo", "Mo", "Mo", "Mo", "Mo", "Mo", "Al", "Al", "Al", "Al", "Al", "Al", "Al", "Al", "Al", "Al", "Ni", "Ni", "Ni", "Ni", "Ni", "Ni", "Ni", "Ni", "Ni", "Ni", "Al", "Al", "Al", "Al", "Al", "Al", "Al", "Al", "Al", "Al", "Ni", "Ni", "Ni", "Ni", "Ni", "Ni", "Ni", "Ni", "Ni", "Ni", "Al", "Al", "Al", "Al", "Al", "Al", "Al", "Al", "Al", "Al", "Ni", "Ni", "Ni", "Ni", "Ni", "Ni", "Ni", "Ni", "Ni", "Ni", "Al", "Al", "Al", "Al", "Al", "Al", "Al", "Al", "Al", "Al", "Ni", "Ni", "Ni", "Ni", "Ni", "Ni", "Ni", "Ni", "Ni", "Ni"], "positions_angstrom": [[-8.822, 4.518, 5.5], [-12.166, 0.114, 5.5], [-4.249, 4.518, 5.5], [-7.593, 0.114, 5.5], [0.323, 4.518, 5.5], [-3.021, 0.114, 5.5], [-7.81, 2.44, 5.777], [-9.038, 6.844, 5.777], [-3.237, 2.44, 5.777], [-4.465, 6.844, 5.777], [-12.382, 2.44, 5.777], [0.107, 6.844, 5.777], [-5.422, 1.814, 5.97], [-6.651, 6.218, 5.97], [-0.85, 1.814, 5.97], [-2.078, 6.218, 5.97], [-9.995, 1.814, 5.97], [-11.223, 6.218, 5.97], [-6.567, 3.872, 7.101], [-7.796, 8.277, 7.101], [-1.995, 3.872, 7.101], [-3.223, 8.277, 7.101], [-11.14, 3.872, 7.101], [1.349, 8.277, 7.101], [-8.802, 3.2, 7.365], [-10.03, 7.604, 7.365], [-4.229, 3.2, 7.365], [-5.458, 7.604, 7.365], [0.343, 3.2, 7.365], [-0.885, 7.604, 7.365], [-7.719, 1.185, 7.744], [-8.948, 5.589, 7.744], [-3.147, 1.185, 7.744], [-4.375, 5.589, 7.744], [-12.292, 1.185, 7.744], [0.197, 5.589, 7.744], [-5.441, 1.85, 8.937], [-6.67, 6.254, 8.937], [-0.869, 1.85, 8.937], [-2.097, 6.254, 8.937], [-10.014, 1.85, 8.937], [-11.242, 6.254, 8.937], [-10.1, 4.197, 9.232], [-11.328, 8.601, 9.232], [-5.528, 4.197, 9.232], [-6.756, 8.601, 9.232], [-0.955, 4.197, 9.232], [-2.183, 8.601, 9.232], [-7.814, 3.638, 9.521], [-9.042, 8.042, 9.521], [-3.241, 3.638, 9.521], [-4.47, 8.042, 9.521], [-12.386, 3.638, 9.521], [0.103, 8.042, 9.521], [-7.776, 1.286, 10.789], [-9.008, 5.694, 10.764], [-3.214, 1.296, 10.761], [-4.439, 5.703, 10.762], [-12.35, 1.291, 10.77], [0.136, 5.698, 10.762], [-5.47, 0.689, 10.982], [-6.692, 5.092, 10.962], [-0.894, 0.695, 10.962], [-2.11, 5.104, 10.961], [-10.036, 0.696, 11.004], [-11.262, 5.086, 10.952], [-5.59, 3.046, 11.342], [-6.827, 7.465, 11.356], [-1.017, 3.057, 11.344], [-2.275, 7.464, 11.343], [-10.162, 3.045, 11.354], [-11.395, 7.461, 11.351], [-7.893, 3.72, 12.516], [-9.145, 8.165, 12.542], [-3.332, 3.776, 12.49], [-4.583, 8.197, 12.592], [-12.485, 3.765, 12.538], [-0.017, 8.18, 12.505], [-6.825, 1.717, 13.064], [-8.078, 6.161, 12.962], [-2.259, 1.792, 12.951], [-3.505, 6.171, 12.955], [-11.394, 1.738, 12.952], [1.063, 6.154, 12.926], [-9.066, 1.061, 13.208], [-10.335, 5.485, 13.101], [-4.496, 1.1, 13.133], [-5.755, 5.525, 13.118], [0.048, 1.113, 13.12], [-1.169, 5.511, 13.135], [-5.574, 3.186, 14.335], [-6.975, 7.56, 14.506], [-1.058, 3.216, 14.39], [-2.339, 7.561, 14.412], [-10.214, 3.143, 14.392], [-11.526, 7.578, 14.349], [-7.794, 2.482, 14.575], [-9.181, 6.867, 14.538], [-3.255, 2.536, 14.471], [-4.578, 6.909, 14.499], [-12.441, 2.549, 14.58], [-0.012, 6.941, 14.532], [-6.626, 0.431, 15.046], [-8.118, 4.796, 14.795], [-2.273, 0.461, 14.818], [-3.46, 4.868, 14.842], [-11.417, 0.463, 14.874], [1.129, 4.957, 14.854], [-3.82, 14.254, 15.934], [-6.764, 10.01, 16.185], [-8.352, 6.336, 16.838], [-9.08, 11.262, 16.793], [-10.838, 7.822, 16.858], [-11.417, 12.431, 16.883], [-13.359, 9.37, 17.251], [-15.088, 5.628, 16.255], [-16.015, 10.568, 16.374], [-3.862, 6.999, 16.671], [-4.426, 4.128, 16.992], [-4.615, 11.696, 16.497], [-6.185, 7.667, 16.902], [-6.889, 12.365, 16.828], [-8.541, 8.706, 17.135], [-10.367, 5.555, 15.838], [-11.54, 10.119, 15.817], [-13.178, 7.083, 16.565], [-13.768, 11.736, 16.664], [-15.572, 8.287, 16.897], [-5.312, 5.832, 18.731], [-5.451, 11.1, 18.727], [-7.539, 7.623, 18.958], [-7.796, 12.97, 18.856], [-9.986, 9.457, 18.851], [-12.125, 5.817, 18.6], [-12.359, 11.105, 18.908], [-14.436, 7.461, 18.82], [-14.558, 12.943, 18.804], [-3.118, 9.31, 18.751], [-3.233, 11.912, 18.903], [-5.304, 8.52, 18.95], [-7.564, 4.833, 18.736], [-7.708, 10.412, 18.772], [-9.823, 6.75, 18.81], [-10.078, 12.039, 18.88], [-12.134, 8.312, 18.914], [-14.388, 4.926, 18.798], [-14.756, 10.46, 18.748], [-16.714, 6.74, 18.893], [-4.306, 12.877, 20.823], [-6.524, 9.354, 20.823], [-8.742, 5.83, 20.823], [-8.844, 11.116, 20.823], [-11.062, 7.592, 20.823], [-11.164, 12.877, 20.823], [-13.383, 9.354, 20.823], [-15.601, 5.83, 20.823], [-15.703, 11.116, 20.823], [-4.204, 7.592, 20.823], [-4.152, 4.949, 20.823], [-4.255, 10.235, 20.823], [-6.473, 6.711, 20.823], [-6.575, 11.996, 20.823], [-8.793, 8.473, 20.823], [-11.011, 4.949, 20.823], [-11.113, 10.235, 20.823], [-13.331, 6.711, 20.823], [-13.434, 11.996, 20.823], [-15.652, 8.473, 20.823], [-5.312, 5.83, 22.843], [-5.415, 11.116, 22.843], [-7.633, 7.592, 22.843], [-7.735, 12.877, 22.843], [-9.953, 9.354, 22.843], [-12.171, 5.83, 22.843], [-12.274, 11.116, 22.843], [-14.492, 7.592, 22.843], [-14.594, 12.877, 22.843], [-3.094, 9.354, 22.843], [-3.146, 11.996, 22.843], [-5.364, 8.473, 22.843], [-7.582, 4.949, 22.843], [-7.684, 10.235, 22.843], [-9.902, 6.711, 22.843], [-10.004, 11.996, 22.843], [-12.222, 8.473, 22.843], [-14.44, 4.949, 22.843], [-14.543, 10.235, 22.843], [-16.761, 6.711, 22.843]]}, "structure_relaxed_by_DFT": {"cell_angstrom": [[2.116, 8.809, 0.0], [-13.717, 0.0, 0.0], [0.0, 0.0, 28.343]], "elements": ["Mo", "Mo", "Mo", "Mo", "Mo", "Mo", "B", "B", "B", "B", "B", "B", "Mo", "Mo", "Mo", "Mo", "Mo", "Mo", "Mo", "Mo", "Mo", "Mo", "Mo", "Mo", "B", "B", "B", "B", "B", "B", "Mo", "Mo", "Mo", "Mo", "Mo", "Mo", "Mo", "Mo", "Mo", "Mo", "Mo", "Mo", "B", "B", "B", "B", "B", "B", "Mo", "Mo", "Mo", "Mo", "Mo", "Mo", "Mo", "Mo", "Mo", "Mo", "Mo", "Mo", "B", "B", "B", "B", "B", "B", "Mo", "Mo", "Mo", "Mo", "Mo", "Mo", "Mo", "Mo", "Mo", "Mo", "Mo", "Mo", "B", "B", "B", "B", "B", "B", "Mo", "Mo", "Mo", "Mo", "Mo", "Mo", "Mo", "Mo", "Mo", "Mo", "Mo", "Mo", "B", "B", "B", "B", "B", "B", "Mo", "Mo", "Mo", "Mo", "Mo", "Mo", "Al", "Al", "Al", "Al", "Al", "Al", "Al", "Al", "Al", "Al", "Ni", "Ni", "Ni", "Ni", "Ni", "Ni", "Ni", "Ni", "Ni", "Ni", "Al", "Al", "Al", "Al", "Al", "Al", "Al", "Al", "Al", "Al", "Ni", "Ni", "Ni", "Ni", "Ni", "Ni", "Ni", "Ni", "Ni", "Ni", "Al", "Al", "Al", "Al", "Al", "Al", "Al", "Al", "Al", "Al", "Ni", "Ni", "Ni", "Ni", "Ni", "Ni", "Ni", "Ni", "Ni", "Ni", "Al", "Al", "Al", "Al", "Al", "Al", "Al", "Al", "Al", "Al", "Ni", "Ni", "Ni", "Ni", "Ni", "Ni", "Ni", "Ni", "Ni", "Ni"], "positions_angstrom": [[-8.822, 4.518, 5.5], [-12.166, 0.114, 5.5], [-4.249, 4.518, 5.5], [-7.593, 0.114, 5.5], [0.323, 4.518, 5.5], [-3.021, 0.114, 5.5], [-7.81, 2.44, 5.777], [-9.038, 6.844, 5.777], [-3.237, 2.44, 5.777], [-4.465, 6.844, 5.777], [-12.382, 2.44, 5.777], [0.107, 6.844, 5.777], [-5.422, 1.814, 5.97], [-6.651, 6.218, 5.97], [-0.85, 1.814, 5.97], [-2.078, 6.218, 5.97], [-9.995, 1.814, 5.97], [-11.223, 6.218, 5.97], [-6.567, 3.872, 7.101], [-7.796, 8.277, 7.101], [-1.995, 3.872, 7.101], [-3.223, 8.277, 7.101], [-11.14, 3.872, 7.101], [1.349, 8.277, 7.101], [-8.802, 3.2, 7.365], [-10.03, 7.604, 7.365], [-4.229, 3.2, 7.365], [-5.458, 7.604, 7.365], [0.343, 3.2, 7.365], [-0.885, 7.604, 7.365], [-7.719, 1.185, 7.744], [-8.948, 5.589, 7.744], [-3.147, 1.185, 7.744], [-4.375, 5.589, 7.744], [-12.292, 1.185, 7.744], [0.197, 5.589, 7.744], [-5.441, 1.85, 8.937], [-6.67, 6.254, 8.937], [-0.869, 1.85, 8.937], [-2.097, 6.254, 8.937], [-10.014, 1.85, 8.937], [-11.242, 6.254, 8.937], [-10.1, 4.197, 9.232], [-11.328, 8.601, 9.232], [-5.528, 4.197, 9.232], [-6.756, 8.601, 9.232], [-0.955, 4.197, 9.232], [-2.183, 8.601, 9.232], [-7.814, 3.638, 9.521], [-9.042, 8.042, 9.521], [-3.241, 3.638, 9.521], [-4.47, 8.042, 9.521], [-12.386, 3.638, 9.521], [0.103, 8.042, 9.521], [-7.774, 1.272, 10.792], [-9.001, 5.681, 10.766], [-3.2, 1.284, 10.768], [-4.434, 5.684, 10.765], [-12.342, 1.277, 10.76], [0.144, 5.678, 10.763], [-5.45, 0.68, 10.964], [-6.674, 5.077, 10.942], [-0.869, 0.684, 10.954], [-2.094, 5.086, 10.944], [-10.03, 0.688, 10.995], [-11.244, 5.078, 10.942], [-5.602, 3.03, 11.337], [-6.821, 7.448, 11.344], [-1.02, 3.043, 11.329], [-2.272, 7.443, 11.334], [-10.165, 3.037, 11.328], [-11.403, 7.452, 11.334], [-7.886, 3.688, 12.508], [-9.135, 8.115, 12.53], [-3.318, 3.741, 12.497], [-4.564, 8.164, 12.558], [-12.464, 3.715, 12.524], [-0.001, 8.145, 12.483], [-6.81, 1.689, 13.026], [-8.075, 6.13, 12.945], [-2.233, 1.754, 12.927], [-3.496, 6.138, 12.929], [-11.364, 1.7, 12.898], [1.063, 6.119, 12.912], [-9.057, 1.04, 13.171], [-10.326, 5.462, 13.094], [-4.475, 1.06, 13.13], [-5.761, 5.498, 13.099], [0.083, 1.101, 13.118], [-1.155, 5.487, 13.111], [-5.556, 3.158, 14.302], [-6.948, 7.544, 14.461], [-1.03, 3.196, 14.344], [-2.321, 7.519, 14.4], [-10.199, 3.119, 14.347], [-11.506, 7.559, 14.304], [-7.778, 2.462, 14.563], [-9.161, 6.841, 14.525], [-3.229, 2.517, 14.483], [-4.539, 6.874, 14.44], [-12.429, 2.539, 14.611], [0.007, 6.91, 14.489], [-6.668, 0.421, 14.979], [-8.107, 4.77, 14.773], [-2.255, 0.413, 14.785], [-3.445, 4.85, 14.822], [-11.389, 0.452, 14.832], [1.112, 4.924, 14.835], [-3.811, 14.253, 15.916], [-6.746, 10.019, 16.172], [-8.337, 6.357, 16.774], [-9.085, 11.286, 16.726], [-10.839, 7.818, 16.8], [-11.442, 12.414, 16.838], [-13.353, 9.356, 17.22], [-15.126, 5.632, 16.327], [-16.026, 10.506, 16.296], [-3.885, 7.048, 16.643], [-4.462, 4.055, 16.916], [-4.612, 11.695, 16.454], [-6.192, 7.684, 16.846], [-6.897, 12.369, 16.789], [-8.54, 8.727, 17.081], [-10.372, 5.546, 15.848], [-11.516, 10.107, 15.85], [-13.187, 7.061, 16.508], [-13.797, 11.69, 16.557], [-15.552, 8.258, 16.844], [-5.297, 5.821, 18.661], [-5.458, 11.078, 18.641], [-7.529, 7.62, 18.889], [-7.787, 12.98, 18.793], [-10.0, 9.466, 18.768], [-12.111, 5.8, 18.489], [-12.364, 11.099, 18.839], [-14.418, 7.464, 18.76], [-14.547, 12.958, 18.694], [-3.11, 9.299, 18.689], [-3.24, 11.899, 18.837], [-5.295, 8.521, 18.872], [-7.546, 4.824, 18.638], [-7.728, 10.42, 18.726], [-9.822, 6.749, 18.735], [-10.073, 12.038, 18.811], [-12.116, 8.27, 18.845], [-14.372, 4.944, 18.744], [-14.771, 10.472, 18.677], [-16.696, 6.754, 18.835], [-4.303, 12.878, 20.738], [-6.521, 9.354, 20.738], [-8.74, 5.831, 20.738], [-8.842, 11.116, 20.738], [-11.06, 7.592, 20.738], [-11.162, 12.878, 20.738], [-13.38, 9.354, 20.738], [-15.598, 5.831, 20.738], [-15.7, 11.116, 20.738], [-4.201, 7.592, 20.738], [-4.15, 4.95, 20.738], [-4.252, 10.235, 20.738], [-6.47, 6.712, 20.738], [-6.573, 11.997, 20.738], [-8.791, 8.473, 20.738], [-11.009, 4.95, 20.738], [-11.111, 10.235, 20.738], [-13.329, 6.712, 20.738], [-13.431, 11.997, 20.738], [-15.649, 8.473, 20.738], [-5.31, 5.831, 22.758], [-5.412, 11.116, 22.758], [-7.63, 7.592, 22.758], [-7.733, 12.878, 22.758], [-9.951, 9.354, 22.758], [-12.169, 5.831, 22.758], [-12.271, 11.116, 22.758], [-14.489, 7.592, 22.758], [-14.591, 12.878, 22.758], [-3.092, 9.354, 22.758], [-3.143, 11.997, 22.758], [-5.361, 8.473, 22.758], [-7.579, 4.95, 22.758], [-7.682, 10.235, 22.758], [-9.9, 6.712, 22.758], [-10.002, 11.997, 22.758], [-12.22, 8.473, 22.758], [-14.438, 4.95, 22.758], [-14.54, 10.235, 22.758], [-16.758, 6.712, 22.758]]}, "notes_on_the_results": {"warnings": ["The first layer's atoms have moved sideways against one another by 0.7 Å in rms, so that layer has turned or rearranged under the rest of the film, and the results are for that structure. In PET-MAD this placing takes 3.07 J/m² to part, against a median of 3.01 for all 16.", "The first layer has been pulled out of shape. For 1 of its 10 Ni, the nearest atom of the film's other layers is 3.26 Å away, against 2.49 Å as it was laid. Parting the film just behind that layer wasn't calculated."]}, "run_times": ["search of a film's placings with PET-MAD (188 atoms): 363 s on 16 vCPUs (AMD EPYC).", "r²SCAN+rVV10 relaxation of a slab, 6 runs (80 to 188 atoms): 94 to 1,188 s each on 16 vCPUs (AMD EPYC, Intel Xeon)."]}